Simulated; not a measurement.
{"material": "amorphous Y₀.₈Mg₀.₂O₁.₄ on 4H-SiC", "family": "amorphous insulators on GaN and silicon carbide", "design": {"channel": "4H-SiC", "host": "Y", "guest": "Mg", "share": 0.2, "nitrogen": 0}, "what": "one periodic stack of amorphous Y₀.₈Mg₀.₂O₁.₄ and 4H-SiC(0001), with two interfaces", "formula": "Mg8Y32C120H24O68Si120", "method": "Quenched from the melt with the learned potential PET-MAD, and partly relaxed in r²SCAN with the channel's inner planes held. The barriers use this stack's line-up, HSE06 edges for the channel, and dielectric-dependent PBE0 edges for the vibrating glass. The channel is two mirrored halves, whose backs are capped with hydrogen and face each other across a gap.", "check_against_measurements": {"summary": "Barriers for holes were compared with 18 photoemission values from three groups, mostly of simple oxides on GaN. A change of insulator within one group's values was 0.63 eV off, against 1.03 eV for predicting no change, but among the metal oxides alone it was hardly better than predicting no change. Barriers for electrons failed the same check (1.6 eV off, no better than no change), and oxynitrides, the interface's own dipole and the other properties are unchecked.", "properties": {"barrier for holes": {"bar": "missed, with an error in a change of 0.63 eV, where 0.5 was allowed and predicting no change gives 1.03", "least_change_taken_as_resolved": "0.65 eV"}}, "failed": {"barrier for electrons": "an error in a change of 1.63 eV, against a bar of 0.50 and 1.60 for predicting no change"}}, "caveats": ["The hybrid's gaps of these glasses can miss those of real films by about 2 eV either way. Silica's is 9.9 eV against a measured 8.9 (Afanas'ev and Stesmans, 2000), and MgO's barriers on GaN are 2.3 eV for holes and 0.1 for electrons, against a measured 1.2 and 2.8 (Supardan and colleagues, 2019)."], "caution": "Some of these results are doubtful; see the notes after them.", "quench_ps": 13.8, "barriers_ev": {"electrons": -0.36, "holes": 3.034}, "r2scan_gap_at_one_k_point_ev": 1.508, "largest_force_left_ev_angstrom": 0.074, "structure_from_learned_potential": {"lattice_angstrom": [[9.228, 5.328, 0.0], [-9.228, 5.328, 0.0], [0.0, 0.0, 45.387]], "sites_fractional": [["Si", 0.0015, 0.5036, 0.6063], ["Si", 0.1726, 0.8428, 0.6049], ["Si", 0.0046, 0.0034, 0.6048], ["Si", 0.1638, 0.3337, 0.604], ["Si", 0.3388, 0.6737, 0.6025], ["Si", 0.3335, 0.174, 0.6044], ["Si", 0.4962, 0.5033, 0.6028], ["Si", 0.6694, 0.8381, 0.6031], ["Si", 0.4994, 0.0066, 0.6054], ["Si", 0.6659, 0.3404, 0.6058], ["Si", 0.8403, 0.6727, 0.6046], ["Si", 0.8372, 0.1696, 0.603], ["C", 0.1677, 0.6711, 0.5915], ["C", 0.3358, 0.0066, 0.5902], ["C", 0.167, 0.1699, 0.5898], ["C", 0.3308, 0.5025, 0.5891], ["C", 0.5039, 0.8417, 0.5898], ["C", 0.5011, 0.3382, 0.5902], ["C", 0.6697, 0.6697, 0.5906], ["C", 0.8368, 0.0028, 0.5897], ["C", 0.6678, 0.1721, 0.5916], ["C", 0.8356, 0.5035, 0.5913], ["C", 0.0044, 0.8374, 0.5903], ["C", 0.0005, 0.3389, 0.5901], ["Si", 0.166, 0.6671, 0.549], ["Si", 0.3336, 0.001, 0.5487], ["Si", 0.1666, 0.167, 0.5485], ["Si", 0.3325, 0.5, 0.5481], ["Si", 0.5009, 0.8354, 0.5483], ["Si", 0.5003, 0.3339, 0.5486], ["Si", 0.6675, 0.6671, 0.5486], ["Si", 0.8341, 0.0004, 0.5483], ["Si", 0.6664, 0.1676, 0.549], ["Si", 0.8337, 0.5003, 0.5491], ["Si", 0.0009, 0.834, 0.5487], ["Si", 0.0002, 0.3348, 0.5485], ["C", 0.1667, 0.5, 0.5346], ["C", 0.3333, 0.8333, 0.5346], ["C", 0.1667, 1.0, 0.5346], ["C", 0.3333, 0.3333, 0.5346], ["C", 0.5, 0.6667, 0.5346], ["C", 0.5, 0.1667, 0.5346], ["C", 0.6667, 0.5, 0.5346], ["C", 0.8333, 0.8333, 0.5346], ["C", 0.6667, 1.0, 0.5346], ["C", 0.8333, 0.3333, 0.5346], ["C", 0.0, 0.6667, 0.5346], ["C", 0.0, 0.1667, 0.5346], ["Si", 0.1667, 0.5, 0.4928], ["Si", 0.3333, 0.8333, 0.4928], ["Si", 0.1667, 1.0, 0.4928], ["Si", 0.3333, 0.3333, 0.4928], ["Si", 0.5, 0.6667, 0.4928], ["Si", 0.5, 0.1667, 0.4928], ["Si", 0.6667, 0.5, 0.4928], ["Si", 0.8333, 0.8333, 0.4928], ["Si", 0.6667, 1.0, 0.4928], ["Si", 0.8333, 0.3333, 0.4928], ["Si", 0.0, 0.6667, 0.4928], ["Si", 0.0, 0.1667, 0.4928], ["C", 0.1667, 0.6667, 0.4789], ["C", 0.3333, 0.0, 0.4789], ["C", 0.1667, 0.1667, 0.4789], ["C", 0.3333, 0.5, 0.4789], ["C", 0.5, 0.8333, 0.4789], ["C", 0.5, 0.3333, 0.4789], ["C", 0.6667, 0.6667, 0.4789], ["C", 0.8333, 0.0, 0.4789], ["C", 0.6667, 0.1667, 0.4789], ["C", 0.8333, 0.5, 0.4789], ["C", 0.0, 0.8333, 0.4789], ["C", 0.0, 0.3333, 0.4789], ["Si", 0.1667, 0.6667, 0.4374], ["Si", 0.3333, 0.0, 0.4374], ["Si", 0.1667, 0.1667, 0.4374], ["Si", 0.3333, 0.5, 0.4374], ["Si", 0.5, 0.8333, 0.4374], ["Si", 0.5, 0.3333, 0.4374], ["Si", 0.6667, 0.6667, 0.4374], ["Si", 0.8333, 0.0, 0.4374], ["Si", 0.6667, 0.1667, 0.4374], ["Si", 0.8333, 0.5, 0.4374], ["Si", 0.0, 0.8333, 0.4374], ["Si", 0.0, 0.3333, 0.4374], ["C", 1.0, 0.5, 0.4236], ["C", 0.1667, 0.8333, 0.4236], ["C", 0.0, 0.0, 0.4236], ["C", 0.1667, 0.3333, 0.4236], ["C", 0.3333, 0.6667, 0.4236], ["C", 0.3333, 0.1667, 0.4236], ["C", 0.5, 0.5, 0.4236], ["C", 0.6667, 0.8333, 0.4236], ["C", 0.5, 1.0, 0.4236], ["C", 0.6667, 0.3333, 0.4236], ["C", 0.8333, 0.6667, 0.4236], ["C", 0.8333, 0.1667, 0.4236], ["Si", 1.0, 0.5, 0.3819], ["Si", 0.1667, 0.8333, 0.3819], ["Si", 0.0, 0.0, 0.3819], ["Si", 0.1667, 0.3333, 0.3819], ["Si", 0.3333, 0.6667, 0.3819], ["Si", 0.3333, 0.1667, 0.3819], ["Si", 0.5, 0.5, 0.3819], ["Si", 0.6667, 0.8333, 0.3819], ["Si", 0.5, 1.0, 0.3819], ["Si", 0.6667, 0.3333, 0.3819], ["Si", 0.8333, 0.6667, 0.3819], ["Si", 0.8333, 0.1667, 0.3819], ["C", 0.1667, 0.6667, 0.368], ["C", 0.3333, 0.0, 0.368], ["C", 0.1667, 0.1667, 0.368], ["C", 0.3333, 0.5, 0.368], ["C", 0.5, 0.8333, 0.368], ["C", 0.5, 0.3333, 0.368], ["C", 0.6667, 0.6667, 0.368], ["C", 0.8333, 0.0, 0.368], ["C", 0.6667, 0.1667, 0.368], ["C", 0.8333, 0.5, 0.368], ["C", 0.0, 0.8333, 0.368], ["C", 0.0, 0.3333, 0.368], ["H", 0.1667, 0.6667, 0.3444], ["H", 0.3333, 0.0, 0.3444], ["H", 0.1667, 0.1667, 0.3444], ["H", 0.3333, 0.5, 0.3444], ["H", 0.5, 0.8333, 0.3444], ["H", 0.5, 0.3333, 0.3444], ["H", 0.6667, 0.6667, 0.3444], ["H", 0.8333, 0.0, 0.3444], ["H", 0.6667, 0.1667, 0.3444], ["H", 0.8333, 0.5, 0.3444], ["H", 0.0, 0.8333, 0.3444], ["H", 0.0, 0.3333, 0.3444], ["Si", 0.9967, 0.4998, 0.0], ["Si", 0.1688, 0.8354, 0.9999], ["Si", 0.0012, 0.0007, 0.0004], ["Si", 0.1692, 0.3398, 0.0002], ["Si", 0.3385, 0.6676, 0.9993], ["Si", 0.3294, 0.1673, 0.0005], ["Si", 0.5019, 0.5008, 0.0004], ["Si", 0.6683, 0.8371, 0.9985], ["Si", 0.5026, 0.0033, 0.9984], ["Si", 0.6636, 0.3322, 0.0003], ["Si", 0.8365, 0.6703, 0.0009], ["Si", 0.8395, 0.1708, 0.0007], ["C", 0.1684, 0.6671, 0.0127], ["C", 0.3354, 0.0023, 0.0132], ["C", 0.1654, 0.1692, 0.014], ["C", 0.3368, 0.5032, 0.0142], ["C", 0.5021, 0.8368, 0.0127], ["C", 0.4981, 0.3323, 0.0142], ["C", 0.6683, 0.6704, 0.0133], ["C", 0.8343, 0.0005, 0.0137], ["C", 0.6684, 0.1677, 0.0134], ["C", 0.8311, 0.5001, 0.0139], ["C", 0.0034, 0.8356, 0.0143], ["C", 0.0024, 0.3378, 0.0144], ["Si", 0.1671, 0.6666, 0.055], ["Si", 0.334, 0.0004, 0.0552], ["Si", 0.1664, 0.1672, 0.0555], ["Si", 0.3338, 0.5007, 0.0555], ["Si", 0.5005, 0.8341, 0.0549], ["Si", 0.4996, 0.333, 0.0556], ["Si", 0.6668, 0.6676, 0.0552], ["Si", 0.8332, 0.9997, 0.0553], ["Si", 0.6666, 0.1665, 0.0552], ["Si", 0.8328, 0.4998, 0.0555], ["Si", 0.0007, 0.8338, 0.0556], ["Si", 0.0005, 0.3343, 0.0556], ["C", 0.1667, 0.5, 0.0692], ["C", 0.3333, 0.8333, 0.0692], ["C", 0.1667, 1.0, 0.0692], ["C", 0.3333, 0.3333, 0.0692], ["C", 0.5, 0.6667, 0.0692], ["C", 0.5, 0.1667, 0.0692], ["C", 0.6667, 0.5, 0.0692], ["C", 0.8333, 0.8333, 0.0692], ["C", 0.6667, 1.0, 0.0692], ["C", 0.8333, 0.3333, 0.0692], ["C", 0.0, 0.6667, 0.0692], ["C", 0.0, 0.1667, 0.0692], ["Si", 0.1667, 0.5, 0.1109], ["Si", 0.3333, 0.8333, 0.1109], ["Si", 0.1667, 1.0, 0.1109], ["Si", 0.3333, 0.3333, 0.1109], ["Si", 0.5, 0.6667, 0.1109], ["Si", 0.5, 0.1667, 0.1109], ["Si", 0.6667, 0.5, 0.1109], ["Si", 0.8333, 0.8333, 0.1109], ["Si", 0.6667, 1.0, 0.1109], ["Si", 0.8333, 0.3333, 0.1109], ["Si", 0.0, 0.6667, 0.1109], ["Si", 0.0, 0.1667, 0.1109], ["C", 0.1667, 0.6667, 0.1248], ["C", 0.3333, 0.0, 0.1248], ["C", 0.1667, 0.1667, 0.1248], ["C", 0.3333, 0.5, 0.1248], ["C", 0.5, 0.8333, 0.1248], ["C", 0.5, 0.3333, 0.1248], ["C", 0.6667, 0.6667, 0.1248], ["C", 0.8333, 0.0, 0.1248], ["C", 0.6667, 0.1667, 0.1248], ["C", 0.8333, 0.5, 0.1248], ["C", 0.0, 0.8333, 0.1248], ["C", 0.0, 0.3333, 0.1248], ["Si", 0.1667, 0.6667, 0.1664], ["Si", 0.3333, 0.0, 0.1664], ["Si", 0.1667, 0.1667, 0.1664], ["Si", 0.3333, 0.5, 0.1664], ["Si", 0.5, 0.8333, 0.1664], ["Si", 0.5, 0.3333, 0.1664], ["Si", 0.6667, 0.6667, 0.1664], ["Si", 0.8333, 0.0, 0.1664], ["Si", 0.6667, 0.1667, 0.1664], ["Si", 0.8333, 0.5, 0.1664], ["Si", 0.0, 0.8333, 0.1664], ["Si", 0.0, 0.3333, 0.1664], ["C", 1.0, 0.5, 0.1802], ["C", 0.1667, 0.8333, 0.1802], ["C", 0.0, 0.0, 0.1802], ["C", 0.1667, 0.3333, 0.1802], ["C", 0.3333, 0.6667, 0.1802], ["C", 0.3333, 0.1667, 0.1802], ["C", 0.5, 0.5, 0.1802], ["C", 0.6667, 0.8333, 0.1802], ["C", 0.5, 1.0, 0.1802], ["C", 0.6667, 0.3333, 0.1802], ["C", 0.8333, 0.6667, 0.1802], ["C", 0.8333, 0.1667, 0.1802], ["Si", 1.0, 0.5, 0.2219], ["Si", 0.1667, 0.8333, 0.2219], ["Si", 0.0, 0.0, 0.2219], ["Si", 0.1667, 0.3333, 0.2219], ["Si", 0.3333, 0.6667, 0.2219], ["Si", 0.3333, 0.1667, 0.2219], ["Si", 0.5, 0.5, 0.2219], ["Si", 0.6667, 0.8333, 0.2219], ["Si", 0.5, 1.0, 0.2219], ["Si", 0.6667, 0.3333, 0.2219], ["Si", 0.8333, 0.6667, 0.2219], ["Si", 0.8333, 0.1667, 0.2219], ["C", 0.1667, 0.6667, 0.2358], ["C", 0.3333, 0.0, 0.2358], ["C", 0.1667, 0.1667, 0.2358], ["C", 0.3333, 0.5, 0.2358], ["C", 0.5, 0.8333, 0.2358], ["C", 0.5, 0.3333, 0.2358], ["C", 0.6667, 0.6667, 0.2358], ["C", 0.8333, 0.0, 0.2358], ["C", 0.6667, 0.1667, 0.2358], ["C", 0.8333, 0.5, 0.2358], ["C", 0.0, 0.8333, 0.2358], ["C", 0.0, 0.3333, 0.2358], ["H", 0.1667, 0.6667, 0.2594], ["H", 0.3333, 0.0, 0.2594], ["H", 0.1667, 0.1667, 0.2594], ["H", 0.3333, 0.5, 0.2594], ["H", 0.5, 0.8333, 0.2594], ["H", 0.5, 0.3333, 0.2594], ["H", 0.6667, 0.6667, 0.2594], ["H", 0.8333, 0.0, 0.2594], ["H", 0.6667, 0.1667, 0.2594], ["H", 0.8333, 0.5, 0.2594], ["H", 0.0, 0.8333, 0.2594], ["H", 0.0, 0.3333, 0.2594], ["O", 0.2534, 0.3434, 0.8469], ["O", 0.988, 0.6222, 0.9035], ["Y", 0.0899, 0.8215, 0.8751], ["Mg", 0.9103, 0.2479, 0.8111], ["Y", 0.6569, 0.6088, 0.6688], ["Y", 0.2968, 0.5018, 0.666], ["O", 0.3908, 0.6639, 0.8279], ["O", 0.6979, 0.0774, 0.6871], ["Y", 0.7066, 0.1033, 0.9317], ["Mg", 0.3098, 0.9805, 0.8088], ["Y", 0.3361, 0.0543, 0.6734], ["O", 0.166, 0.2598, 0.7549], ["O", 0.3468, 0.6634, 0.963], ["O", 0.5119, 0.6538, 0.8807], ["O", 0.4809, 0.5063, 0.6385], ["O", 0.2142, 0.5313, 0.9046], ["O", 0.8848, 0.0569, 0.9106], ["O", 0.9966, 0.5036, 0.6438], ["O", 0.3106, 0.8222, 0.7855], ["Y", 0.7012, 0.101, 0.7335], ["Y", 0.7683, 0.7906, 0.7326], ["O", 0.8636, 0.5954, 0.7954], ["O", 0.3229, 0.5806, 0.7502], ["Mg", 0.2079, 0.4915, 0.8329], ["Mg", 0.6899, 0.6339, 0.8725], ["Y", 0.0351, 0.7032, 0.6723], ["O", 0.4865, 0.0063, 0.6421], ["O", 0.5033, 0.4921, 0.9647], ["O", 0.5777, 0.4209, 0.8532], ["O", 0.8539, 0.1767, 0.9652], ["O", 0.6598, 0.6754, 0.8218], ["O", 0.9411, 0.0699, 0.8168], ["Y", 0.8309, 0.02, 0.8643], ["Y", 0.1145, 0.1799, 0.934], ["Y", 0.3297, 0.0083, 0.9321], ["O", 0.8486, 0.1698, 0.6389], ["O", 0.6175, 0.3202, 0.7618], ["O", 0.4669, 0.9998, 0.7284], ["Y", 0.0655, 0.3964, 0.7504], ["Mg", 0.4809, 0.3226, 0.9426], ["O", 0.5071, 0.0112, 0.9617], ["O", 0.6718, 0.8428, 0.9617], ["O", 0.6945, 0.6069, 0.915], ["O", 0.1817, 0.8567, 0.6415], ["O", 0.11, 0.8492, 0.8265], ["Y", 0.8566, 0.0069, 0.6697], ["Y", 0.1699, 0.6562, 0.9376], ["O", 0.9516, 0.9002, 0.7676], ["O", 0.8284, 0.6344, 0.7044], ["Y", 0.1285, 0.0456, 0.7343], ["O", 0.6154, 0.99, 0.8777], ["O", 0.0548, 0.5999, 0.752], ["O", 0.455, 0.5035, 0.6965], ["Y", 0.4087, 0.4215, 0.739], ["Y", 0.4038, 0.7719, 0.8697], ["O", 0.1548, 0.3307, 0.6396], ["Y", 0.8047, 0.4972, 0.9342], ["O", 0.8538, 0.2476, 0.8512], ["O", 0.9846, 0.5036, 0.9638], ["O", 0.348, 0.1956, 0.7164], ["Y", 0.8938, 0.812, 0.8126], ["Y", 0.8199, 0.5044, 0.7424], ["Y", 0.5077, 0.8514, 0.6709], ["O", 0.8761, 0.8272, 0.8668], ["Y", 0.8067, 0.3028, 0.6677], ["O", 0.8631, 0.35, 0.717], ["O", 0.2831, 0.8336, 0.9012], ["O", 0.4978, 0.1968, 0.9074], ["Y", 0.0954, 0.6527, 0.8013], ["Y", 0.8259, 0.829, 0.9344], ["O", 0.6736, 0.898, 0.7615], ["O", 0.6704, 0.8388, 0.6394], ["O", 0.3186, 0.1649, 0.9639], ["O", 0.1248, 0.6067, 0.8495], ["Y", 0.0025, 0.4411, 0.8824], ["O", 0.283, 0.6922, 0.692], ["O", 0.0053, 0.9984, 0.6404], ["O", 0.41, 0.4388, 0.7962], ["O", 0.9268, 0.0312, 0.7177], ["O", 0.3333, 0.1798, 0.64], ["O", 0.178, 0.8388, 0.9636], ["O", 0.4142, 0.1012, 0.8438], ["Y", 0.2769, 0.7758, 0.735], ["O", 0.3575, 0.6856, 0.6381], ["O", 0.6286, 0.5928, 0.7581], ["O", 0.8472, 0.68, 0.965], ["Mg", 0.4628, 0.5314, 0.8408], ["O", 0.7938, 0.3104, 0.9063], ["Y", 0.2101, 0.234, 0.8007], ["Y", 0.4908, 0.6984, 0.784], ["Mg", 0.8778, 0.0347, 0.7735], ["O", 0.1711, 0.0335, 0.9002], ["O", 0.6664, 0.3488, 0.6423], ["Y", 0.6264, 0.204, 0.8676], ["O", 0.6501, 0.3277, 0.964], ["O", 0.1584, 0.8853, 0.7056], ["O", 0.8627, 0.2073, 0.77], ["O", 0.3391, 0.3367, 0.9151], ["O", 0.6716, 0.8001, 0.6925], ["O", 0.2891, 0.1031, 0.779], ["O", 0.0858, 0.4245, 0.7996], ["Mg", 0.442, 0.1488, 0.7484], ["Y", 0.4237, 0.56, 0.9266], ["O", 0.8528, 0.6761, 0.6412], ["Y", 0.3481, 0.2339, 0.8744], ["Y", 0.6265, 0.4604, 0.8007], ["O", 0.1736, 0.349, 0.9646], ["O", 0.0012, 0.9952, 0.964]]}, "structure_after_r2scan": {"lattice_angstrom": [[9.228, 5.328, 0.0], [-9.228, 5.328, 0.0], [0.0, 0.0, 45.387]], "sites_fractional": [["Si", 0.9981, 0.4997, 0.6056], ["Si", 0.1691, 0.8385, 0.6042], ["Si", 0.0038, 0.0017, 0.6041], ["Si", 0.1622, 0.3321, 0.6038], ["Si", 0.3358, 0.6703, 0.6025], ["Si", 0.3324, 0.1721, 0.6043], ["Si", 0.4956, 0.5035, 0.602], ["Si", 0.6665, 0.8386, 0.6022], ["Si", 0.4967, 0.0029, 0.6055], ["Si", 0.6649, 0.3388, 0.6058], ["Si", 0.8357, 0.6714, 0.6042], ["Si", 0.8364, 0.1661, 0.603], ["C", 0.1653, 0.6681, 0.5914], ["C", 0.3337, 0.0044, 0.5904], ["C", 0.1666, 0.1689, 0.5898], ["C", 0.3293, 0.5007, 0.589], ["C", 0.4997, 0.839, 0.5894], ["C", 0.5003, 0.337, 0.5904], ["C", 0.6675, 0.6699, 0.5902], ["C", 0.8362, 0.0014, 0.5892], ["C", 0.6665, 0.1698, 0.5922], ["C", 0.833, 0.5022, 0.5912], ["C", 0.0017, 0.8348, 0.59], ["C", 0.9985, 0.336, 0.59], ["Si", 0.1657, 0.6664, 0.5489], ["Si", 0.3333, 0.0005, 0.5487], ["Si", 0.1666, 0.1669, 0.5485], ["Si", 0.3321, 0.4996, 0.548], ["Si", 0.4998, 0.8348, 0.5482], ["Si", 0.5002, 0.3336, 0.5486], ["Si", 0.6672, 0.6672, 0.5484], ["Si", 0.8343, 0.0003, 0.5481], ["Si", 0.6662, 0.1672, 0.5492], ["Si", 0.8332, 0.5, 0.549], ["Si", 0.0004, 0.8335, 0.5485], ["Si", 0.9998, 0.3342, 0.5485], ["C", 0.1667, 0.5, 0.5346], ["C", 0.3333, 0.8333, 0.5346], ["C", 0.1667, 1.0, 0.5346], ["C", 0.3333, 0.3333, 0.5346], ["C", 0.5, 0.6667, 0.5346], ["C", 0.5, 0.1667, 0.5346], ["C", 0.6667, 0.5, 0.5346], ["C", 0.8333, 0.8333, 0.5346], ["C", 0.6667, 1.0, 0.5346], ["C", 0.8333, 0.3333, 0.5346], ["C", 0.0, 0.6667, 0.5346], ["C", 0.0, 0.1667, 0.5346], ["Si", 0.1667, 0.5, 0.4928], ["Si", 0.3333, 0.8333, 0.4928], ["Si", 0.1667, 1.0, 0.4928], ["Si", 0.3333, 0.3333, 0.4928], ["Si", 0.5, 0.6667, 0.4928], ["Si", 0.5, 0.1667, 0.4928], ["Si", 0.6667, 0.5, 0.4928], ["Si", 0.8333, 0.8333, 0.4928], ["Si", 0.6667, 1.0, 0.4928], ["Si", 0.8333, 0.3333, 0.4928], ["Si", 0.0, 0.6667, 0.4928], ["Si", 0.0, 0.1667, 0.4928], ["C", 0.1667, 0.6667, 0.4789], ["C", 0.3333, 0.0, 0.4789], ["C", 0.1667, 0.1667, 0.4789], ["C", 0.3333, 0.5, 0.4789], ["C", 0.5, 0.8333, 0.4789], ["C", 0.5, 0.3333, 0.4789], ["C", 0.6667, 0.6667, 0.4789], ["C", 0.8333, 0.0, 0.4789], ["C", 0.6667, 0.1667, 0.4789], ["C", 0.8333, 0.5, 0.4789], ["C", 0.0, 0.8333, 0.4789], ["C", 0.0, 0.3333, 0.4789], ["Si", 0.1667, 0.6667, 0.4374], ["Si", 0.3333, 0.0, 0.4374], ["Si", 0.1667, 0.1667, 0.4374], ["Si", 0.3333, 0.5, 0.4374], ["Si", 0.5, 0.8333, 0.4374], ["Si", 0.5, 0.3333, 0.4374], ["Si", 0.6667, 0.6667, 0.4374], ["Si", 0.8333, 0.0, 0.4374], ["Si", 0.6667, 0.1667, 0.4374], ["Si", 0.8333, 0.5, 0.4374], ["Si", 0.0, 0.8333, 0.4374], ["Si", 0.0, 0.3333, 0.4374], ["C", 1.0, 0.5, 0.4236], ["C", 0.1667, 0.8333, 0.4236], ["C", 0.0, 0.0, 0.4236], ["C", 0.1667, 0.3333, 0.4236], ["C", 0.3333, 0.6667, 0.4236], ["C", 0.3333, 0.1667, 0.4236], ["C", 0.5, 0.5, 0.4236], ["C", 0.6667, 0.8333, 0.4236], ["C", 0.5, 1.0, 0.4236], ["C", 0.6667, 0.3333, 0.4236], ["C", 0.8333, 0.6667, 0.4236], ["C", 0.8333, 0.1667, 0.4236], ["Si", 1.0, 0.5, 0.3819], ["Si", 0.1667, 0.8333, 0.3819], ["Si", 0.0, 0.0, 0.3819], ["Si", 0.1667, 0.3333, 0.3819], ["Si", 0.3333, 0.6667, 0.3819], ["Si", 0.3333, 0.1667, 0.3819], ["Si", 0.5, 0.5, 0.3819], ["Si", 0.6667, 0.8333, 0.3819], ["Si", 0.5, 1.0, 0.3819], ["Si", 0.6667, 0.3333, 0.3819], ["Si", 0.8333, 0.6667, 0.3819], ["Si", 0.8333, 0.1667, 0.3819], ["C", 0.1667, 0.6667, 0.368], ["C", 0.3333, 0.0, 0.368], ["C", 0.1667, 0.1667, 0.368], ["C", 0.3333, 0.5, 0.368], ["C", 0.5, 0.8333, 0.368], ["C", 0.5, 0.3333, 0.368], ["C", 0.6667, 0.6667, 0.368], ["C", 0.8333, 0.0, 0.368], ["C", 0.6667, 0.1667, 0.368], ["C", 0.8333, 0.5, 0.368], ["C", 0.0, 0.8333, 0.368], ["C", 0.0, 0.3333, 0.368], ["H", 0.1667, 0.6667, 0.3444], ["H", 0.3333, 0.0, 0.3444], ["H", 0.1667, 0.1667, 0.3444], ["H", 0.3333, 0.5, 0.3444], ["H", 0.5, 0.8333, 0.3444], ["H", 0.5, 0.3333, 0.3444], ["H", 0.6667, 0.6667, 0.3444], ["H", 0.8333, 0.0, 0.3444], ["H", 0.6667, 0.1667, 0.3444], ["H", 0.8333, 0.5, 0.3444], ["H", 0.0, 0.8333, 0.3444], ["H", 0.0, 0.3333, 0.3444], ["Si", 0.9952, 0.4942, 0.0004], ["Si", 0.167, 0.8295, 0.9998], ["Si", 0.9984, 0.994, 0.0004], ["Si", 0.168, 0.3346, 0.9994], ["Si", 0.3374, 0.6626, 0.9992], ["Si", 0.3276, 0.1615, 0.0002], ["Si", 0.4998, 0.495, 0.0004], ["Si", 0.667, 0.8326, 0.9984], ["Si", 0.5014, 0.9981, 0.9987], ["Si", 0.6608, 0.3261, 0.0007], ["Si", 0.8353, 0.664, 0.0009], ["Si", 0.8384, 0.1665, 0.0006], ["C", 0.1673, 0.6624, 0.0127], ["C", 0.3339, 0.9974, 0.013], ["C", 0.1636, 0.1642, 0.0134], ["C", 0.335, 0.4981, 0.014], ["C", 0.5007, 0.8318, 0.0126], ["C", 0.4959, 0.3274, 0.0143], ["C", 0.6671, 0.6657, 0.0129], ["C", 0.8329, 0.9964, 0.0136], ["C", 0.6675, 0.1631, 0.0134], ["C", 0.8295, 0.4948, 0.014], ["C", 0.0019, 0.8304, 0.0142], ["C", 0.0019, 0.3331, 0.0142], ["Si", 0.1669, 0.6657, 0.055], ["Si", 0.3337, 0.9996, 0.0551], ["Si", 0.166, 0.1664, 0.0553], ["Si", 0.3334, 0.4997, 0.0554], ["Si", 0.5003, 0.8331, 0.0549], ["Si", 0.4989, 0.332, 0.0556], ["Si", 0.6666, 0.6669, 0.0551], ["Si", 0.8329, 0.9989, 0.0553], ["Si", 0.6666, 0.1657, 0.0553], ["Si", 0.8324, 0.4988, 0.0556], ["Si", 0.0006, 0.833, 0.0556], ["Si", 0.0006, 0.3335, 0.0555], ["C", 0.1667, 0.5, 0.0692], ["C", 0.3333, 0.8333, 0.0692], ["C", 0.1667, 1.0, 0.0692], ["C", 0.3333, 0.3333, 0.0692], ["C", 0.5, 0.6667, 0.0692], ["C", 0.5, 0.1667, 0.0692], ["C", 0.6667, 0.5, 0.0692], ["C", 0.8333, 0.8333, 0.0692], ["C", 0.6667, 1.0, 0.0692], ["C", 0.8333, 0.3333, 0.0692], ["C", 0.0, 0.6667, 0.0692], ["C", 0.0, 0.1667, 0.0692], ["Si", 0.1667, 0.5, 0.1109], ["Si", 0.3333, 0.8333, 0.1109], ["Si", 0.1667, 1.0, 0.1109], ["Si", 0.3333, 0.3333, 0.1109], ["Si", 0.5, 0.6667, 0.1109], ["Si", 0.5, 0.1667, 0.1109], ["Si", 0.6667, 0.5, 0.1109], ["Si", 0.8333, 0.8333, 0.1109], ["Si", 0.6667, 1.0, 0.1109], ["Si", 0.8333, 0.3333, 0.1109], ["Si", 0.0, 0.6667, 0.1109], ["Si", 0.0, 0.1667, 0.1109], ["C", 0.1667, 0.6667, 0.1248], ["C", 0.3333, 0.0, 0.1248], ["C", 0.1667, 0.1667, 0.1248], ["C", 0.3333, 0.5, 0.1248], ["C", 0.5, 0.8333, 0.1248], ["C", 0.5, 0.3333, 0.1248], ["C", 0.6667, 0.6667, 0.1248], ["C", 0.8333, 0.0, 0.1248], ["C", 0.6667, 0.1667, 0.1248], ["C", 0.8333, 0.5, 0.1248], ["C", 0.0, 0.8333, 0.1248], ["C", 0.0, 0.3333, 0.1248], ["Si", 0.1667, 0.6667, 0.1664], ["Si", 0.3333, 0.0, 0.1664], ["Si", 0.1667, 0.1667, 0.1664], ["Si", 0.3333, 0.5, 0.1664], ["Si", 0.5, 0.8333, 0.1664], ["Si", 0.5, 0.3333, 0.1664], ["Si", 0.6667, 0.6667, 0.1664], ["Si", 0.8333, 0.0, 0.1664], ["Si", 0.6667, 0.1667, 0.1664], ["Si", 0.8333, 0.5, 0.1664], ["Si", 0.0, 0.8333, 0.1664], ["Si", 0.0, 0.3333, 0.1664], ["C", 1.0, 0.5, 0.1802], ["C", 0.1667, 0.8333, 0.1802], ["C", 0.0, 0.0, 0.1802], ["C", 0.1667, 0.3333, 0.1802], ["C", 0.3333, 0.6667, 0.1802], ["C", 0.3333, 0.1667, 0.1802], ["C", 0.5, 0.5, 0.1802], ["C", 0.6667, 0.8333, 0.1802], ["C", 0.5, 1.0, 0.1802], ["C", 0.6667, 0.3333, 0.1802], ["C", 0.8333, 0.6667, 0.1802], ["C", 0.8333, 0.1667, 0.1802], ["Si", 1.0, 0.5, 0.2219], ["Si", 0.1667, 0.8333, 0.2219], ["Si", 0.0, 0.0, 0.2219], ["Si", 0.1667, 0.3333, 0.2219], ["Si", 0.3333, 0.6667, 0.2219], ["Si", 0.3333, 0.1667, 0.2219], ["Si", 0.5, 0.5, 0.2219], ["Si", 0.6667, 0.8333, 0.2219], ["Si", 0.5, 1.0, 0.2219], ["Si", 0.6667, 0.3333, 0.2219], ["Si", 0.8333, 0.6667, 0.2219], ["Si", 0.8333, 0.1667, 0.2219], ["C", 0.1667, 0.6667, 0.2358], ["C", 0.3333, 0.0, 0.2358], ["C", 0.1667, 0.1667, 0.2358], ["C", 0.3333, 0.5, 0.2358], ["C", 0.5, 0.8333, 0.2358], ["C", 0.5, 0.3333, 0.2358], ["C", 0.6667, 0.6667, 0.2358], ["C", 0.8333, 0.0, 0.2358], ["C", 0.6667, 0.1667, 0.2358], ["C", 0.8333, 0.5, 0.2358], ["C", 0.0, 0.8333, 0.2358], ["C", 0.0, 0.3333, 0.2358], ["H", 0.1667, 0.6667, 0.2594], ["H", 0.3333, 0.0, 0.2594], ["H", 0.1667, 0.1667, 0.2594], ["H", 0.3333, 0.5, 0.2594], ["H", 0.5, 0.8333, 0.2594], ["H", 0.5, 0.3333, 0.2594], ["H", 0.6667, 0.6667, 0.2594], ["H", 0.8333, 0.0, 0.2594], ["H", 0.6667, 0.1667, 0.2594], ["H", 0.8333, 0.5, 0.2594], ["H", 0.0, 0.8333, 0.2594], ["H", 0.0, 0.3333, 0.2594], ["O", 0.2423, 0.3091, 0.8462], ["O", 0.9811, 0.599, 0.9034], ["Y", 0.084, 0.7998, 0.8751], ["Mg", 0.9008, 0.2142, 0.8109], ["Y", 0.6435, 0.5451, 0.6693], ["Y", 0.3036, 0.4919, 0.6662], ["O", 0.3746, 0.6285, 0.8287], ["O", 0.6976, 0.0577, 0.6882], ["Y", 0.7029, 0.0727, 0.9329], ["Mg", 0.3044, 0.9489, 0.8092], ["Y", 0.3235, 0.0366, 0.6717], ["O", 0.1523, 0.2231, 0.7547], ["O", 0.3451, 0.6565, 0.9626], ["O", 0.5059, 0.6274, 0.8808], ["O", 0.4839, 0.509, 0.6377], ["O", 0.214, 0.5214, 0.904], ["O", 0.8834, 0.0343, 0.9101], ["O", 0.987, 0.4941, 0.643], ["O", 0.3128, 0.7892, 0.7861], ["Y", 0.6905, 0.0852, 0.7344], ["Y", 0.7485, 0.7547, 0.7301], ["O", 0.8557, 0.5613, 0.7972], ["O", 0.3113, 0.5451, 0.7503], ["Mg", 0.1934, 0.4541, 0.8339], ["Mg", 0.6783, 0.6001, 0.8747], ["Y", 0.019, 0.6864, 0.6701], ["O", 0.4832, 0.0006, 0.6425], ["O", 0.4985, 0.4815, 0.9647], ["O", 0.5702, 0.4006, 0.8524], ["O", 0.8528, 0.1709, 0.9649], ["O", 0.6435, 0.6488, 0.8166], ["O", 0.925, 0.0326, 0.8167], ["Y", 0.8207, 0.988, 0.8645], ["Y", 0.1135, 0.1628, 0.9344], ["Y", 0.3275, 0.9942, 0.9324], ["O", 0.8481, 0.1607, 0.639], ["O", 0.6196, 0.2722, 0.7622], ["O", 0.4562, 0.97, 0.7278], ["Y", 0.0589, 0.3672, 0.7503], ["Mg", 0.4795, 0.3121, 0.9422], ["O", 0.5055, 0.0014, 0.9618], ["O", 0.6729, 0.8402, 0.9612], ["O", 0.6842, 0.5786, 0.9165], ["O", 0.1747, 0.8464, 0.641], ["O", 0.1038, 0.8203, 0.8265], ["Y", 0.847, 0.9796, 0.6685], ["Y", 0.1652, 0.6433, 0.9379], ["O", 0.9349, 0.8614, 0.7673], ["O", 0.8237, 0.5976, 0.7033], ["Y", 0.1147, 0.0064, 0.7345], ["O", 0.6059, 0.958, 0.8783], ["O", 0.0491, 0.5731, 0.753], ["O", 0.4455, 0.4601, 0.6963], ["Y", 0.3956, 0.3875, 0.739], ["Y", 0.3866, 0.7345, 0.8709], ["O", 0.1534, 0.3303, 0.6395], ["Y", 0.8015, 0.4758, 0.9353], ["O", 0.8452, 0.2182, 0.8513], ["O", 0.9825, 0.4922, 0.9641], ["O", 0.3366, 0.1632, 0.7169], ["Y", 0.8808, 0.7766, 0.8123], ["Y", 0.8142, 0.4769, 0.7428], ["Y", 0.5062, 0.839, 0.6707], ["O", 0.8626, 0.7924, 0.8663], ["Y", 0.8023, 0.2846, 0.6677], ["O", 0.8633, 0.3258, 0.717], ["O", 0.277, 0.8163, 0.9013], ["O", 0.4932, 0.18, 0.9069], ["Y", 0.0886, 0.6216, 0.8017], ["Y", 0.821, 0.8082, 0.9349], ["O", 0.6564, 0.8634, 0.7595], ["O", 0.6654, 0.8515, 0.6378], ["O", 0.3148, 0.1541, 0.9634], ["O", 0.1121, 0.5728, 0.8499], ["Y", 0.9935, 0.415, 0.8837], ["O", 0.2967, 0.6709, 0.6935], ["O", 0.0074, 0.9951, 0.6398], ["O", 0.4001, 0.4008, 0.7947], ["O", 0.9183, 0.9853, 0.7157], ["O", 0.3352, 0.177, 0.6401], ["O", 0.1742, 0.8274, 0.9633], ["O", 0.4088, 0.0748, 0.8438], ["Y", 0.2668, 0.7487, 0.7338], ["O", 0.3508, 0.6767, 0.6382], ["O", 0.6301, 0.5424, 0.7546], ["O", 0.8464, 0.6665, 0.965], ["Mg", 0.4592, 0.5058, 0.8395], ["O", 0.7863, 0.2839, 0.9071], ["Y", 0.1996, 0.1992, 0.8002], ["Y", 0.4697, 0.6764, 0.7843], ["Mg", 0.8589, 0.994, 0.7732], ["O", 0.165, 0.0128, 0.9], ["O", 0.6674, 0.3501, 0.6431], ["Y", 0.6192, 0.1708, 0.8686], ["O", 0.6433, 0.3162, 0.9646], ["O", 0.1496, 0.853, 0.7056], ["O", 0.8574, 0.1732, 0.7697], ["O", 0.3338, 0.3185, 0.9142], ["O", 0.6591, 0.7569, 0.6888], ["O", 0.2771, 0.0652, 0.779], ["O", 0.0768, 0.3918, 0.7997], ["Mg", 0.4307, 0.1154, 0.7487], ["Y", 0.4125, 0.5391, 0.9273], ["O", 0.842, 0.6732, 0.6409], ["Y", 0.3451, 0.2114, 0.874], ["Y", 0.6176, 0.4277, 0.7992], ["O", 0.1737, 0.3408, 0.9634], ["O", 0.9951, 0.9813, 0.964]]}, "definitions": "The barrier for holes is the channel's valence edge less the insulator's, and that for electrons is the insulator's conduction edge less the channel's. By our own rule, the glass's valence edge passes over one filled level for every 20 anions, which in oxides usually puts it 0.2 to 0.7 eV under the highest, and with nitrogen can put it further. Its conduction edge passes over up to as many empty levels that are spread over fewer than ten atoms.", "notes_on_the_results": {"known_limit": "Against 12 measured cases on GaN and SiC, ten of this method's conduction edges were within about 0.8 eV, as often high as low. MgO's was about 3 eV too low, and that of an oxide of Al and Ti 1.5 eV too high. So a change in the barrier for electrons between insulators was no better than predicting none. "}, "run_times": ["r²SCAN and HSE06 on the channel's crystal (8 atoms): 8 s on 16 vCPUs (Intel Xeon).", "melt, quench and vibrations of the glass with PET-MAD, 6 runs (108 atoms): 1,664 to 1,764 s each on 4 vCPUs (AMD EPYC).", "r²SCAN relaxation of the glass in the DFT code, 6 runs (108 atoms): 193 to 602 s each on 16 vCPUs (AMD EPYC, Intel Xeon).", "levels of the glass in the DFT code, once with HSE06 and twice with dielectric-dependent PBE0, 6 runs (108 atoms): 225 to 496 s each on 16 vCPUs (AMD EPYC, Intel Xeon).", "melt and quench of the insulator on the channel with PET-MAD, 10 runs (276 atoms): 1,029 to 1,886 s each on 16 vCPUs (AMD EPYC).", "r²SCAN relaxation of the stack in the DFT code, 10 runs (372 atoms): 174 to 323 s each on 16 vCPUs (AMD EPYC)."]}